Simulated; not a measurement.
{"series": "Guests put into the same voids of amorphous Ta₂N, in which only the guest changes", "guest": "Ge", "host": "amorphous Ta₂N", "what": "One extra Ge atom, put in turn into each cell's roomiest void and the roomiest that lies 4.5 Å or more from that, and the lowest way that was found out of the place in which it comes to rest. That can be the site of a host atom, which it has pushed away. These are single hops, often uphill or with neighbours moving too, and not a path across the film.", "method": "Plane-wave PAW DFT in our DFT code, in neutral cells at the host's own lattice, with a Gaussian smearing of 0.1 eV and no vibrational terms. r²SCAN relaxed the atoms to about 0.025 eV/Å, and ran climbing-image elastic bands to 0.06, at the one k-point (¼, ¼, ¼) and without the program's default test that a top has only one unstable direction. Its energies are single points with a search for lower electronic states, on a shifted 2×2×2 mesh, with a smooth cutoff centred on 510 eV, and are extrapolated to no smearing. PBEsol and RPBE have the same structures, scaled to the host's volume in that functional, with no relaxation or search of their own, so a very low barrier can come out negative. They start from r²SCAN's state, or for a foreign guest from V to Ni afresh, with a moment on it.", "search": "The learned potential PET-MAD-S 1.6 let the guest fall, up to six times, to any lower state that it found within 2 Å or behind a barrier under 0.3 eV. It then pulled it in up to 16 directions until it rested in a well 2 Å or more away, and relaxed up to six of those paths. r²SCAN ran up to four of the lowest. From r²SCAN's start, another learned potential then made bands to up to 32 points around the guest, and r²SCAN ran up to three of the lowest. Where r²SCAN met a lower start, both searches proposed again from there, for up to six rounds in all. r²SCAN's lowest band from the last start that moves the guest 1.8 Å or more is given, with any that ends in a well preferred. In 1 of the voids a like guest's result pointed to a much lower path or site, so its path, or its whole structure with this guest in its place, was tried too, with more rounds from any lower start. ", "definitions": "The solution energy is the cell's with the guest, less the host's and that of an atom of the guest's element. Where the host relaxed to a lower state once the guest was taken out, that state is the reference (host_settled_by_eV). The barrier is the path's top over its start, and the top over the element is the sum of those two. Any settling of the glass along the path counts in its top and end. An element's reference is its crystal, relaxed in each functional: diamond-type Ge. A rate is (kT/h) exp(−barrier/kT), with that prefactor assumed, for a guest that is already at the start. It ignores the hop back, and so is no rate of diffusion. Neighbours lie within 0.45 Å of the sum of the two covalent radii. Charges and volumes are Bader's, and are null where the program warned of unstable basins at or beside the guest, and for Be, whose charges proved erratic. Moments are Hirshfeld's, and in a host that is otherwise no magnet a small one on the cell alone may be an artefact. atoms_near lists those within 3.6 Å of the guest, by their x, y and z from it in Å. band is at the one k-point, and gives each image's distance of the guest from its start in Å, and its energy in eV. Of the other bands, an unfinished one was usually stopped as too high, so its top is no saddle, and one to no well ends under 0.05 eV below its top. band's_warnings are the program's own codes. estimated_change_at_a_relaxed_volume_eV comes from the pressures and the bulk modulus, and isn't included in any value.", "lab_check": "This missed its check. It rests on three loose measurements of Cu's activation energy, with a mark of 25% on average. The last probably includes the energy of solution, and our mean top over the element is 58% under it. We found no value that we could use for amorphous Ta–N, Ta–Si–N, Ti–Si–N, W–N or a carbide. In 32 scored cases in metallic glasses the same barrier was on average 53% off, and too low in all. So these single hops' barriers and rates shouldn't be taken for those of long-range diffusion. No solution energy was checked.", "known_errors": "Sites differ, so in nitrides and carbides a case's mean solution energy has a standard error of about 0.24 eV (34% of its typical size), and its mean barrier one of 0.23 eV (18%). In other hosts those are 0.16 eV (26%) and 0.18 eV (16%). A missed path leaves a barrier too high, and a missed site leaves a solution energy too high and usually its barrier too low. A settling of the glass that no run exposed counts as binding, and leaves a solution energy too low. The later rounds of the search lowered the first round's top by over 0.1 eV in 161 of 791 voids. In 5% of hops the motion across the top is chiefly the host's, so the barrier of the guest's own step may differ. In 15 cases, a search twice as hard from another seed moved 90 solution energies by a mean of 0.24 eV (31% of their mean size): 22 down and 14 up by over 0.1 eV, and at worst by 2.0. It moved 88 barriers by a mean of 0.29 eV (22% of their mean size): 22 down and 24 up by over 0.1 eV, and at worst by 2.5. It moved those 15 cases' mean barriers by a mean of 0.16 eV (12% of their mean size). Going from the one k-point to the mesh moved 1309 barriers of voids and vacancies by a mean of 0.05 eV (5% of their mean size), and a 3×3×3 mesh then moved 16 voids' barriers by a mean of 0.02 eV (1% of their mean size). VASP's r²SCAN, on the same structures, differed from 23 barriers by a mean of 0.005 eV (0.5% of their mean size). The test of a top's order left 13 voids' barriers unchanged, 12 of them in metallic glasses. Three more, in trial cells of nitrides, gave no comparison, as the repeat found a lower start. No larger cell was tried.", "the_host": {"cells": "3 periodic cells with no surface, chosen from four or five for a low energy and no strong Bragg peak, though so small a cell can be partly ordered or demixed. Learned potentials quenched them from the melt (NEP89, under 1 GPa, at about 600 K/ps; PET-MAD-S 1.6 at about 3000 K/ps), with springs to keep hot anions from pairing. The learned PET-MAD-S 1.6 annealed each briefly and kept whichever of 460 or more local disturbances, swaps of unlike atoms among them, lowered it, and r²SCAN relaxed it to about zero stress. Such a glass can still settle further, and a deposited film can be more porous, less pure or crystalline.", "atoms_in_a_cell": {"N": 36, "Ta": 72}, "in_r²SCAN_without_spin": {"density_g_cm3": 14.87, "one_cell's_rough_bulk_modulus_GPa": 240, "states_at_the_Fermi_level_per_eV_and_atom": 0.42, "mean_Bader_charges_e": {"N": -1.76, "Ta": 0.88}}}, "over_the_voids": {"solution_energy_eV": {"count": 6, "mean": {"PBEsol": -0.66, "RPBE": -0.21}, "r²SCAN's_range": [-0.98], "r²SCAN's_standard_error": 0.26, "methods'_agreement_beyond_0.05_eV": {"on_each_member's_sign": {"agree": 5, "disagree": 1}, "on_each_pair's_order": {"agree": 14, "disagree": 1}}}, "barrier_eV": {"count": 6, "mean": {"r²SCAN": 2.3, "PBEsol": 2.31, "RPBE": 2.08}, "r²SCAN's_range": [3.71], "r²SCAN's_standard_error": 0.45, "methods'_agreement_beyond_0.05_eV": {"on_each_member's_sign": {"agree": 6, "disagree": 0}, "on_each_pair's_order": {"agree": 14, "disagree": 0, "too_close_to_tell": 1}}}, "top_over_the_element_eV": {"count": 6, "mean": {"r²SCAN": 1.96, "PBEsol": 1.65, "RPBE": 1.87}, "r²SCAN's_range": [0.95, 3.36], "r²SCAN's_standard_error": 0.41, "methods'_agreement_beyond_0.05_eV": {"on_each_member's_sign": {"agree": 6, "disagree": 0}, "on_each_pair's_order": {"agree": 14, "disagree": 0, "too_close_to_tell": 1}}}}, "voids": [{"cell": 1, "solution_energy_eV": {"r²SCAN": -0.85, "PBEsol": -1.04, "RPBE": -0.57}, "barrier_eV": {"r²SCAN": 1.8, "PBEsol": 1.78, "RPBE": 1.64}, "top_over_the_element_eV": {"r²SCAN": 0.95, "PBEsol": 0.74, "RPBE": 1.07}, "end_over_start_eV": {"r²SCAN": 0.07, "PBEsol": 0.05, "RPBE": 0.02}, "log10_of_the_hop's_rate_per_s": {"100 °C": {"r²SCAN": -11.4, "PBEsol": -11.1, "RPBE": -9.2, "spread": 2.2}, "400 °C": {"r²SCAN": -0.3, "PBEsol": -0.2, "RPBE": 0.9, "spread": 1.2}}, "in_r²SCAN": {"start's_distance_from_the_void_Å": 0.6, "at_the_start": {"neighbours": {"Ta": {"count": 8, "shortest_Å": 2.59, "mean_Å": 2.77}}, "charge_e": -1.08, "volume_Å³": 19.7, "moment_μB": 0.0}, "host_atoms_displaced_over_1_Å_at_the_start": {"N": 2}, "rise_in_the_cell's_pressure_on_insertion_GPa": 2.07, "estimated_change_at_a_relaxed_volume_eV": {"solution_energy": -0.09, "barrier": -0.1}, "at_the_top": {"neighbours": {"Ta": {"count": 8, "shortest_Å": 2.48, "mean_Å": 2.85}}, "charge_e": -0.91, "volume_Å³": 20.5, "moment_μB": 0.0}, "moving_most_across_the_top": "the guest", "at_the_end": {"neighbours": {"Ta": {"count": 9, "shortest_Å": 2.55, "mean_Å": 2.86}}, "charge_e": -1.09, "volume_Å³": 19.9, "moment_μB": 0.0}, "jump_Å": 3.3, "neighbours_left_behind": 5, "other_atoms_that_moved_over_1_Å": [], "band": [[0.0, 0.0], [0.1, 0.22], [0.5, 0.63], [1.0, 1.2], [1.5, 1.65], [1.9, 1.83], [2.4, 1.55], [2.8, 0.91], [3.1, 0.29], [3.3, -0.04]], "other_bands'_tops_eV": ["1.83", "3.18 (unfinished)", "5.18 (unfinished)"], "moved_with_spin": false, "rise_in_the_cell's_pressure_from_start_to_top_GPa": 0.97}}, {"cell": 1, "barrier_eV": {"PBEsol": 0.4, "RPBE": 0.38}, "end_over_start_eV": {"PBEsol": -0.27, "RPBE": -0.18}, "log10_of_the_hop's_rate_per_s": {"100 °C": {"r²SCAN": 5.3, "PBEsol": 7.4, "RPBE": 7.8, "spread": 2.5}, "400 °C": {"r²SCAN": 8.9, "PBEsol": 10.1, "RPBE": 10.3, "spread": 1.4}}, "in_r²SCAN": {"start's_distance_from_the_void_Å": 0.6, "at_the_start": {"neighbours": {"Ta": {"count": 8, "shortest_Å": 2.46, "mean_Å": 2.76}}, "charge_e": -0.82, "volume_Å³": 17.3, "moment_μB": 0.0, "atoms_near": "N -0.94 1.40 -1.70; Ta 0.78 -1.81 1.48; Ta 1.49 1.51 -1.45; Ta 1.96 -1.54 -1.07; Ta -1.56 2.24 0.03; Ta -0.03 0.67 2.65; N -1.51 -0.78 2.22; Ta -2.57 -1.07 0.42; Ta -0.57 -0.32 -2.77; N -2.06 -1.28 -1.57; N 2.38 1.64 0.49; N 1.82 -0.29 2.58; Ta -0.79 -2.91 -1.13; N 0.53 -2.14 -2.56; Ta 0.84 3.13 1.05"}, "host_atoms_displaced_over_1_Å_at_the_start": {}, "rise_in_the_cell's_pressure_on_insertion_GPa": 1.53, "estimated_change_at_a_relaxed_volume_eV": {"solution_energy": -0.05, "barrier": -0.05}, "at_the_top": {"neighbours": {"N": {"count": 1, "shortest_Å": 2.11, "mean_Å": 2.11}, "Ta": {"count": 6, "shortest_Å": 2.42, "mean_Å": 2.68}}, "charge_e": -0.51, "volume_Å³": 17.0, "moment_μB": 0.0}, "moving_most_across_the_top": "the guest", "at_the_end": {"neighbours": {"N": {"count": 2, "shortest_Å": 2.03, "mean_Å": 2.1}, "Ta": {"count": 7, "shortest_Å": 2.54, "mean_Å": 2.7}}, "charge_e": -0.48, "volume_Å³": 16.7, "moment_μB": 0.0}, "jump_Å": 2.23, "neighbours_left_behind": 4, "other_atoms_that_moved_over_1_Å": ["N 1.1"], "band": [[0.0, 0.0], [0.2, 0.09], [0.4, 0.59], [0.4, 0.57], [0.6, 0.63], [1.1], [1.6, 0.6], [2.1, 0.17], [2.2, -0.04]], "other_bands'_tops_eV": ["0.75", "1.45", "1.36 (unfinished)", "1.39 (unfinished)"], "moved_with_spin": false, "rise_in_the_cell's_pressure_from_start_to_top_GPa": 0.68}}, {"cell": 2, "solution_energy_eV": {"r²SCAN": -0.25, "PBEsol": -0.39, "RPBE": -0.1}, "end_over_start_eV": {"PBEsol": 1.93, "RPBE": 1.58}, "log10_of_the_hop's_rate_per_s": {"100 °C": {"r²SCAN": -18.0, "PBEsol": -19.9, "RPBE": -15.2, "spread": 4.7}, "400 °C": {"r²SCAN": -4.0, "PBEsol": -5.0, "RPBE": -2.4, "spread": 2.6}}, "in_r²SCAN": {"start's_distance_from_the_void_Å": 0.1, "at_the_start": {"neighbours": {"Ta": {"count": 8, "shortest_Å": 2.5, "mean_Å": 2.64}}, "charge_e": -1.33, "volume_Å³": 17.8, "moment_μB": 0.0}, "host_atoms_displaced_over_1_Å_at_the_start": {}, "rise_in_the_cell's_pressure_on_insertion_GPa": 2.1, "estimated_change_at_a_relaxed_volume_eV": {"solution_energy": -0.09, "barrier": -0.22}, "at_the_top": {"neighbours": {"Ta": {"count": 8, "shortest_Å": 2.46, "mean_Å": 2.74}}, "charge_e": -1.27, "volume_Å³": 19.3, "moment_μB": 0.0}, "moving_most_across_the_top": "the guest", "at_the_end": {"neighbours": {"Ta": {"count": 9, "shortest_Å": 2.5, "mean_Å": 2.77}}, "charge_e": -1.26, "volume_Å³": 18.4, "moment_μB": 0.0}, "jump_Å": 3.34, "neighbours_left_behind": 5, "other_atoms_that_moved_over_1_Å": ["N 2.2", "N 1.2"], "band": [[0.0, 0.0], [0.1, 0.47], [0.2, 0.63], [0.3, 0.4], [0.3, 1.02], [0.3, 1.17], [1.0, 1.51], [1.8, 1.7], [2.5], [3.0, 1.76], [3.3, 1.55]], "other_bands'_tops_eV": ["2.40", "2.45", "2.45", "2.74 (unfinished)", "3.75 (unfinished)"], "moved_with_spin": false, "rise_in_the_cell's_pressure_from_start_to_top_GPa": 1.85}}, {"cell": 2, "solution_energy_eV": {"r²SCAN": 0.1, "PBEsol": -0.22, "RPBE": 0.15}, "barrier_eV": {"r²SCAN": 3.26, "PBEsol": 3.19, "RPBE": 3.02}, "top_over_the_element_eV": {"r²SCAN": 3.36, "PBEsol": 2.97, "RPBE": 3.17}, "end_over_start_eV": {"r²SCAN": 2.79, "PBEsol": 2.54, "RPBE": 2.59}, "log10_of_the_hop's_rate_per_s": {"100 °C": {"r²SCAN": -31.1, "PBEsol": -30.2, "RPBE": -28.0, "spread": 3.1}, "400 °C": {"r²SCAN": -11.2, "PBEsol": -10.8, "RPBE": -9.5, "spread": 1.7}}, "in_r²SCAN": {"start's_distance_from_the_void_Å": 0.6, "at_the_start": {"neighbours": {"Ta": {"count": 7, "shortest_Å": 2.61, "mean_Å": 2.73}}, "charge_e": -1.07, "volume_Å³": 20.1, "moment_μB": 0.0}, "host_atoms_displaced_over_1_Å_at_the_start": {"N": 2}, "rise_in_the_cell's_pressure_on_insertion_GPa": 2.78, "estimated_change_at_a_relaxed_volume_eV": {"solution_energy": -0.15, "barrier": -0.24}, "at_the_top": {"neighbours": {"Ta": {"count": 8, "shortest_Å": 2.37, "mean_Å": 2.84}}, "charge_e": -0.96, "volume_Å³": 19.8, "moment_μB": 0.0}, "moving_most_across_the_top": "the guest", "at_the_end": {"neighbours": {"Ta": {"count": 7, "shortest_Å": 2.5, "mean_Å": 2.59}}, "charge_e": -1.2, "volume_Å³": 18.6, "moment_μB": 0.0}, "jump_Å": 3.14, "neighbours_left_behind": 5, "other_atoms_that_moved_over_1_Å": ["N 2.3"], "band": [[0.0, 0.0], [0.2], [0.2, 0.49], [0.1, 0.64], [0.1, 0.47], [0.2, 0.67], [0.5, 0.94], [1.4, 2.35], [2.3, 3.24], [2.9, 3.01], [3.1, 2.87]], "other_bands'_tops_eV": ["4.25", "4.31", "4.25 (unfinished)", "4.29 (unfinished)"], "moved_with_spin": false, "rise_in_the_cell's_pressure_from_start_to_top_GPa": 1.69}}, {"cell": 3, "doubts": ["Some of these results are doubtful; see the notes after them."], "solution_energy_eV": {"r²SCAN": -0.98, "PBEsol": -1.49, "RPBE": -0.84}, "barrier_eV": {"r²SCAN": 2.21, "PBEsol": 2.46, "RPBE": 2.02}, "top_over_the_element_eV": {"r²SCAN": 1.22, "PBEsol": 0.97, "RPBE": 1.18}, "end_over_start_eV": {"r²SCAN": 1.37, "PBEsol": 1.55, "RPBE": 1.33}, "log10_of_the_hop's_rate_per_s": {"100 °C": {"r²SCAN": -16.9, "PBEsol": -20.3, "RPBE": -14.4, "spread": 5.9}, "400 °C": {"r²SCAN": -3.4, "PBEsol": -5.3, "RPBE": -2.0, "spread": 3.3}}, "host_settled_by_eV": {"r²SCAN": 0.78}, "in_r²SCAN": {"start's_distance_from_the_void_Å": 0.3, "at_the_start": {"neighbours": {"Ta": {"count": 9, "shortest_Å": 2.62, "mean_Å": 2.86}}, "charge_e": -0.95, "volume_Å³": 18.8, "moment_μB": 0.0}, "host_atoms_displaced_over_1_Å_at_the_start": {"N": 1}, "rise_in_the_cell's_pressure_on_insertion_GPa": 0.71, "estimated_change_at_a_relaxed_volume_eV": {"solution_energy": -0.04, "barrier": -0.13}, "at_the_top": {"neighbours": {"N": {"count": 1, "shortest_Å": 2.12, "mean_Å": 2.12}, "Ta": {"count": 8, "shortest_Å": 2.49, "mean_Å": 2.74}}, "charge_e": -0.77, "volume_Å³": 17.6, "moment_μB": 0.0, "atoms_near": "N -0.15 0.51 2.05; Ta 1.15 -0.16 -2.20; Ta -0.26 2.31 -0.98; Ta 0.15 -1.67 1.96; Ta -1.45 -2.05 -0.78; Ta -2.74 0.64 0.19; Ta 1.87 -2.10 -0.48; Ta 1.44 1.95 1.71; Ta -1.65 0.20 -2.55; N 0.24 -3.29 0.25; N -1.75 -2.32 1.66; N -2.16 2.60 0.06; N 0.20 3.42 0.68"}, "moving_most_across_the_top": "Ta, 3.6 Å from the guest", "at_the_end": {"neighbours": {"N": {"count": 1, "shortest_Å": 2.16, "mean_Å": 2.16}, "Ta": {"count": 8, "shortest_Å": 2.54, "mean_Å": 2.74}}, "charge_e": -0.9, "volume_Å³": 17.7, "moment_μB": 0.0}, "jump_Å": 3.45, "neighbours_left_behind": 7, "other_atoms_that_moved_over_1_Å": ["Ta 2.1", "N 1.1", "Ta 1.1"], "band": [[0.0, 0.0], [0.0, 0.14], [0.0, 0.13], [0.4, 0.38], [1.1, 0.69], [1.8, 1.3], [2.4, 1.92], [2.6], [2.9, 1.65], [3.1, 1.46], [3.5, 1.2]], "other_bands'_tops_eV": ["2.64", "2.64", "3.59 (unfinished)", "4.48 (unfinished)"], "moved_with_spin": false, "rise_in_the_cell's_pressure_from_start_to_top_GPa": 1.45}, "notes_on_the_results": {"doubts": ["The host settled by 0.8 eV around this guest, so its cell is no longer quite the one that other guests met."]}}, {"cell": 3, "took_the_site_of_a_host_atom": "N", "doubts": ["Some of these results are doubtful; see the notes after them."], "barrier_eV": {"r²SCAN": 3.71, "PBEsol": 3.59, "RPBE": 3.35}, "top_over_the_element_eV": {"r²SCAN": 2.97, "PBEsol": 2.36, "RPBE": 2.67}, "end_over_start_eV": {"r²SCAN": 2.99, "PBEsol": 2.97, "RPBE": 2.73}, "log10_of_the_hop's_rate_per_s": {"100 °C": {"r²SCAN": -37.2, "PBEsol": -35.6, "RPBE": -32.3, "spread": 4.9}, "400 °C": {"r²SCAN": -14.6, "PBEsol": -13.8, "RPBE": -11.9, "spread": 2.7}}, "in_r²SCAN": {"start's_distance_from_the_void_Å": 2.4, "at_the_start": {"neighbours": {"Ta": {"count": 8, "shortest_Å": 2.52, "mean_Å": 2.72}}, "charge_e": -1.11, "volume_Å³": 18.8, "moment_μB": 0.0}, "host_atoms_displaced_over_1_Å_at_the_start": {"N": 1, "Ta": 2}, "rise_in_the_cell's_pressure_on_insertion_GPa": 1.88, "estimated_change_at_a_relaxed_volume_eV": {"solution_energy": -0.07, "barrier": -0.14}, "at_the_top": {"neighbours": {"Ta": {"count": 9, "shortest_Å": 2.36, "mean_Å": 2.76}}, "charge_e": -1.19, "volume_Å³": 16.9, "moment_μB": 0.0}, "moving_most_across_the_top": "Ta, 2.4 Å from the guest", "at_the_end": {"neighbours": {"Ta": {"count": 8, "shortest_Å": 2.39, "mean_Å": 2.7}}, "charge_e": -0.95, "volume_Å³": 17.0, "moment_μB": 0.0}, "jump_Å": 2.99, "neighbours_left_behind": 6, "other_atoms_that_moved_over_1_Å": ["Ta 1.7"], "band": [[0.0, 0.0], [0.3, 0.14], [0.8, 0.81], [1.4, 1.54], [1.9, 1.71], [2.3, 1.84], [2.7, 2.31], [3.0, 3.18], [3.1, 3.65], [3.1, 3.15], [3.0, 2.95]], "other_bands'_tops_eV": ["3.78 (unfinished)", "4.04 (unfinished)", "4.16 (unfinished)", "4.52 (unfinished)", "5.34 (unfinished)"], "moved_with_spin": false, "rise_in_the_cell's_pressure_from_start_to_top_GPa": 1.38}, "notes_on_the_results": {"doubts": ["The motion across the top is chiefly that of other atoms, so the barrier of the hopping atom's own step may differ."]}}], "run_times": ["a search for paths on the learned potential PET-MAD-S 1.6 (109 atoms): 2,251 s on 16 vCPUs (AMD EPYC).", "r²SCAN relaxations and elastic bands in our DFT code, for a guest in a void, 8 runs (109 atoms): 34 to 91 s each on one H100.", "searches for saddles and their ends with a learned potential, and not DFT, 8 runs (109 atoms): 26 to 121 s each on one shared H100.", "r²SCAN relaxations and elastic bands in our DFT code, for a guest in a void, 9 runs (109 atoms): 595 to 8,264 s each on 16 vCPUs (AMD EPYC, AMD EPYC 9755, Intel Xeon, Intel Xeon 6975P-C).", "searches for lower electronic states, and single points in r²SCAN, PBEsol and RPBE, in our DFT code, 7 runs (108 to 109 atoms): 56 to 160 s each on one H100.", "searches for lower electronic states, and single points in r²SCAN, PBEsol and RPBE, in our DFT code, 2 runs (109 atoms): 5,640 to 7,187 s each on 16 vCPUs (AMD EPYC, Intel Xeon).", "a search for paths on the learned potential PET-MAD-S 1.6, 2 runs (109 atoms): 1,999 to 2,522 s each on 4 vCPUs (AMD EPYC).", "r²SCAN relaxation of an element's crystal in our DFT code (2 atoms): 7 s on 8 vCPUs (AMD EPYC).", "PBEsol relaxation of an element's crystal in our DFT code (2 atoms): 6 s on 8 vCPUs (AMD EPYC).", "RPBE relaxation of an element's crystal in our DFT code (2 atoms): 7 s on 8 vCPUs (AMD EPYC).", "searches for lower electronic states, and single points in r²SCAN, PBEsol and RPBE, in our DFT code, 2 runs (108 atoms): 59 to 64 s each on one H200."]}